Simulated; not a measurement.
{"formula": "C18H8Cl2CuI2N2O2", "space_group": "P2_1/c", "property": "relaxed structure and formation energy", "method": {"name": "r²SCAN+rVV10", "program": "dft", "known_error": "On molecular and organic crystals with hydrogen in our tests, none with a Hubbard U, it put 14 formation energies 0.1 eV per atom below their measured enthalpies, and made volumes 5% too small, on average. Its competing phases and elements may have used any of our builds. Put on one zero, their energies agreed within 0.13 meV per atom in nine of ten, but about one magnetic run in fifty ended in another state."}, "notes": ["The values with spin–orbit coupling rest on a further run, with no atom moved and the spins started along c. All the others leave it out.", "The hull is built from a list of measured and predicted phases of these elements, in the same method. Most of those were relaxed by a learned potential and then loosely by DFT, which in a few left the potential's cell as it was.", "In our tests the cohesive energies of 22 transition metals missed by 0.4 eV per atom on average, and a compound carries its elements' errors in proportion.", "The formation energy leaves out zero-point energy, which matters with so much hydrogen.", "The cohesive energy is relative to free atoms, and not to free molecules.", "An organic compound can lie far above the hull and still keep, since its bonds change only over high barriers.", "The groups are judged by their atoms' distances, and leave out bonds to metals.", "A label such as H1 counts that element's sites, in the structure's order.", "Our list of phases has no other structure of this formula, so none was compared.", "r²SCAN binds monovalent Cu in oxides too weakly against divalent Cu and the metal, by about 0.1 eV for each Cu atom in our test against measurement. So it makes Cu₂O unstable against CuO and Cu, though the real one is stable. r²SCAN binds monovalent Cu in halides too weakly against divalent Cu and the metal, by 0.3 to 0.5 eV for each Cu atom in our tests against measurement. So it makes the real CuCl, CuBr and CuI unstable, and halides with less Cu too stable.", "Without a U, the gap in r²SCAN+rVV10 of a compound with moments on an open d shell can be several times too narrow.", "r²SCAN+rVV10 can choose the wrong magnetic order, or give one to a crystal that really has none."], "caution": "Some of these results are doubtful; see the notes after them.", "structure": {"cell": {"a": 4.787, "b": 10.76, "c": 17.489, "beta": 90.35}, "sites": [["N", "4e", 0.2406, 0.0851, 0.9272], ["H", "4e", 0.0973, 0.2361, 0.4364], ["H", "4e", 0.1072, 0.2457, 0.1943], ["H", "4e", 0.2399, 0.701, 0.7246], ["H", "4e", 0.4348, 0.1536, 0.3392], ["Cu", "2a", 0, 0, 0], ["C", "4e", 0.2167, 0.0535, 0.1939], ["C", "4e", 0.2405, 0.1749, 0.17], ["C", "4e", 0.2464, 0.2039, 0.908], ["C", "4e", 0.3835, 0.6677, 0.6815], ["C", "4e", 0.3862, 0.5407, 0.6621], ["C", "4e", 0.3889, 0.622, 0.42], ["C", "4e", 0.4196, 0.0035, 0.8944], ["C", "4e", 0.4355, 0.2087, 0.1142], ["C", "4e", 0.4356, 0.2485, 0.8536], ["O", "4e", 0.2046, 0.6466, 0.4721], ["I", "4e", 0.4672, 0.107, 0.5785], ["Cl", "4e", 0.0218, 0.5165, 0.2351]], "relaxed_in": "r²SCAN+rVV10", "before_relaxation": {"source": "a measured one from the Crystallography Open Database", "space_group": "P2_1", "cell": {"a": 4.88, "b": 10.827, "c": 18.012, "beta": 91.13}, "sites": [["N", "2a", 0.2382, 0, 0.3226], ["N", "2a", 0.2446, 0.3279, 0.8222], ["H", "2a", 0.1133, 0.1828, 0.5626], ["H", "2a", 0.1299, 0.1735, 0.3176], ["H", "2a", 0.1307, 0.1564, 0.8183], ["H", "2a", 0.1506, 0.1469, 0.0585], ["H", "2a", 0.25, 0.6164, 0.5378], ["H", "2a", 0.2812, 0.7314, 0.0285], ["H", "2a", 0.4229, 0.245, 0.4066], ["H", "2a", 0.4527, 0.0864, 0.911], ["Cu", "2a", 0.0003, 0.9136, 0.2504], ["C", "2a", 0.2164, 0.9586, 0.0581], ["C", "2a", 0.2244, 0.3511, 0.5577], ["C", "2a", 0.2364, 0.2412, 0.5812], ["C", "2a", 0.2489, 0.1183, 0.3413], ["C", "2a", 0.2504, 0.212, 0.8412], ["C", "2a", 0.2543, 0.0857, 0.0819], ["C", "2a", 0.3746, 0.8741, 0.0884], ["C", "2a", 0.3818, 0.5861, 0.5711], ["C", "2a", 0.3861, 0.7948, 0.3299], ["C", "2a", 0.3908, 0.757, 0.0684], ["C", "2a", 0.3937, 0.5376, 0.8304], ["C", "2a", 0.4025, 0.454, 0.5901], ["C", "2a", 0.4064, 0.4063, 0.8564], ["C", "2a", 0.4284, 0.1618, 0.3939], ["C", "2a", 0.4288, 0.9113, 0.3543], ["C", "2a", 0.4355, 0.1198, 0.1374], ["C", "2a", 0.4394, 0.2053, 0.6367], ["C", "2a", 0.4421, 0.1693, 0.8978], ["O", "2a", 0.2015, 0.7677, 0.2767], ["O", "2a", 0.207, 0.5574, 0.7785], ["I", "2a", 0.4702, 0.3043, 0.1715], ["I", "2a", 0.4719, 0.0244, 0.6715], ["Cl", "2a", 0.0161, 0.4308, 0.0125], ["Cl", "2a", 0.0208, 0.8964, 0.5123]]}}, "values": {"formation_energy_eV_per_atom": -0.054, "energy_above_hull_meV_per_atom": 321, "cohesive_energy_eV_per_atom": 5.27, "band_gap_eV": 1.49, "gap_is_direct": true, "least_direct_gap_eV": 1.49, "density_g_per_cm3": 2.48, "volume_Å3_per_atom": 12.87, "magnetic_order": "ferromagnetic", "kind_of_order_is_decided_in_this_method": false, "net_moment_μB_per_formula_unit": 1.0, "formation_energy_with_spin_orbit_eV_per_atom": -0.053, "band_gap_with_spin_orbit_eV": 1.48, "covalent_groups_of_non_metals_per_formula_unit": {"C9H4ClINO": 2}, "dimensions_of_bonding": 0, "is_polar": false, "nearest_neighbours_Å": {"H–C": 1.08, "C–O": 1.3, "N–C": 1.32, "C–C": 1.37, "C–Cl": 1.74, "Cu–O": 1.92, "C–I": 2.08}, "neighbours": {"N": "2 C at 1.32 and 1.36 Å (120° apart) and 1 Cu at 1.95 Å", "H1, H2, H3 and H4": "1 C at 1.08 Å", "Cu": "2 O at 1.92 Å and 2 N at 1.95 Å [CuO₂N₂ square, angles 85 to 95°]", "C1": "2 C at 1.38 and 1.41 Å (121° apart) and 1 Cl at 1.74 Å", "C2, C4 and C9": "1 H at 1.08 Å and 2 C at 1.37 to 1.41 Å (C–C–C 120 to 121°)", "C3": "1 H at 1.08 Å, 1 N at 1.32 Å and 1 C at 1.40 Å (N–C–C 121°)", "C5": "3 C (2 at 1.41 and 1 at 1.42 Å)", "C6": "1 O at 1.30 Å and 2 C at 1.39 and 1.43 Å", "C7": "1 N at 1.36 Å and 2 C at 1.42 and 1.43 Å", "C8": "2 C at 1.39 and 1.40 Å (122° apart) and 1 I at 2.08 Å", "O": "1 C at 1.30 Å and 1 Cu at 1.92 Å (C–O–Cu 111°)", "I": "1 C at 2.08 Å", "Cl": "1 C at 1.74 Å"}, "lowest_mixture_of_other_formulas": [{"formula": "C", "share_of_atoms": 0.486}, {"formula": "NH4Cl", "space_group": "P-43m", "share_of_atoms": 0.343, "formation_energy_eV_per_atom": -0.706, "structure_is_from": "the Materials Project"}, {"formula": "CO2", "space_group": "Pa-3", "share_of_atoms": 0.086, "formation_energy_eV_per_atom": -1.384, "structure_is_from": "the Materials Project"}, {"formula": "Cu3I4", "space_group": "P-43m", "share_of_atoms": 0.067, "formation_energy_eV_per_atom": -0.217, "structure_is_from": "OQMD"}, {"formula": "I2", "share_of_atoms": 0.019}], "energy_above_that_mixture_meV_per_atom": 321}, "measured": ["The calculation began from the structure of COD 4311160 (Inorganic Chemistry, 2004, doi:10.1021/ic0494051)."], "notes_on_the_results": {"notes": ["DFT reaches this structure both by itself and after a learned potential has taken the relaxation's first steps. No distortion of lower symmetry was looked for, except any that an order of spins or orbitals brings, so the crystal may be unstable against one.", "The lowest orders that were compared lie within 1 meV per magnetic atom of each other, so in this method the crystal would order only below about 10 K, if at all, unless other pairs of spins couple more strongly.", "Its volume ends 5% smaller than in the measured structure from which it began. The calculation leaves out thermal and zero-point expansion.", "The crystal's relaxation began in space group P2_1 with 70 atoms in the primitive cell, and ended within 0.03 Å of the higher symmetry of space group P2_1/c.", "The strongest bonds, judged by their lengths, form separate CuC₁₈O₂N₂H₈I₂Cl₂ groups, and the shortest contact between those is H–H at 2.27 Å. Between atoms other than H it is N–C at 3.22 Å.", "The formation energy is relative to N₂ molecules, H₂ molecules, fcc Cu, graphite, O₂ molecules, solid I₂ and Cl₂ molecules.", "The magnetic order is undecided, since the lowest states are too close to rank with confidence.", "The band gap is direct, at a point near k = (0.37, 0.06, 0.42). Both edges of the gap belong to the minority spin. The conduction bands are as low at the zone-boundary point k = (0, 0.5, 0), to within 0.01 eV. Here k is in the reciprocal axes of the conventional cell."]}, "run_times": {"relaxation_and_ground_state": ["The learned potential PET-MAD, first guess at the structure, which DFT may not use (70 atoms): 58 s on 4 vCPUs (AMD EPYC).", "r²SCAN+rVV10 single point, 10 runs: from 10 s (70 atoms, 8 k-points, light settings) to 44 s (140 atoms, 4 k-points, spin-polarised, light settings) on 16 vCPUs (Intel Xeon), summing to 4.8 min.", "r²SCAN+rVV10 relaxation, 8 runs (spin-polarised): from 39 s (70 atoms, 12 k-points, 2 steps) to 6.1 min (140 atoms, 24 k-points, 2 steps) on 16 vCPUs (Intel Xeon), summing to 20 min.", "r²SCAN+rVV10 single point with band energies, 3 runs (70 atoms, spin-polarised): from 42 s (8 k-points, bands at 16 k-points) to 6.2 min (48 k-points, bands at 49 k-points) on 16 vCPUs (Intel Xeon), summing to 9.2 min.", "r²SCAN+rVV10+SOC single point with band energies (70 atoms, 8 k-points, bands at 16 k-points): 1.9 min on 16 vCPUs (Intel Xeon).", "Together these used 9.5 vCPU-hours."]}}